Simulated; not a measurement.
{"formula": "KHgF3", "space_group": "Pm-3m", "property": "elastic stiffness", "method": {"name": "r²SCAN, from the stresses under strains of about 1% with the atoms relaxed, at 0 K", "program": "dft", "known_error": "In our tests of r²SCAN on semiconductors and insulators without moments, the bulk modulus was typically 6% from the measured one (167 crystals), and the shear modulus 4%, mostly too high (57)."}, "notes": ["The constants are the independent ones, in Voigt's notation.", "The first three moduli are a polycrystal's, as Hill's means of Reuss's and Voigt's bounds, and they give the sound speeds and the Debye temperature. The hydrostatic bulk modulus is a single crystal's, in the limit of zero pressure. The minimum conductivity is Cahill's estimate of what vibrations alone would carry in the same solid fully disordered, at high temperature, and isn't the crystal's.", "An elastically stable crystal can still have unstable vibrations.", "The values leave out spin–orbit coupling.", "The remaining notes are on the crystal's structure and ground state.", "A real form can lie above another if it is made at high pressure or temperature. DFT can also misrank two forms, as r²SCAN puts rutile above anatase, and hcp Co above bcc.", "With spin–orbit coupling a gap in r²SCAN is usually too narrow, so it needn't be nearer the real one than the gap without."], "caution": "Some of these results are doubtful; see the notes after them.", "structure": {"cell": {"a": 4.518}, "sites": [["K", "1a", 0, 0, 0], ["Hg", "1b", 0.5, 0.5, 0.5], ["F", "3c", 0, 0.5, 0.5]], "relaxed_in": "r²SCAN", "starting_structure": "a calculated one from the Materials Project"}, "values": {"bulk_modulus_GPa": 60.2, "shear_modulus_GPa": 13.6, "young_modulus_GPa": 38.0, "poisson_ratio": 0.39, "elastically_stable": true, "elastic_constants_GPa": {"C11": 104, "C12": 38.4, "C44": 6.8}, "density_g_per_cm3": 5.34, "hydrostatic_bulk_modulus_GPa": 60.2, "bulk_modulus_bounds_GPa": [60.2, 60.2], "shear_modulus_bounds_GPa": [10.1, 17.2], "universal_anisotropy_index": 3.5, "bulk_over_shear_modulus": 4.42, "young_moduli_along_x_y_z_GPa": [83.2, 83.2, 83.2], "linear_compressibilities_along_x_y_z_per_TPa": [5.53, 5.53, 5.53], "longitudinal_sound_speed_km_per_s": 3.83, "transverse_sound_speed_km_per_s": 1.6, "mean_sound_speed_km_per_s": 1.81, "debye_temperature_K": 204, "minimum_lattice_thermal_conductivity_W_per_m_K": 0.56}, "ground_state": {"method": "r²SCAN", "program": "dft", "energy_above_hull_meV_per_atom": 57, "magnetic_order": "none"}, "notes_on_the_results": {"notes": ["The crystal is so anisotropic that its polycrystal's shear modulus, and what follows from that, is only a rough guide.", "The remaining notes are on the crystal's structure and ground state.", "The crystal lies 57 meV per atom above another structure of this formula, one from Alexandria in space group Pmma.", "At its size, the gap in r²SCAN is typically 20 to 40% too narrow, by our tests, and can be under half the real one."]}, "run_times": {"this_property": ["r²SCAN relaxation in a fixed cell for the elastic constants, 2 runs (5 atoms, 256 k-points, 1 step): 9 to 10 s each on 4 vCPUs (AMD EPYC)."]}}